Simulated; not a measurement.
{"formula": "HfZr3N", "space_group": "Pmn2_1", "property": "surface energy and work function", "of": {"face": "(0 0 1)", "terminations": ["N, with HfZr3 at 1.29 Å beneath it as cut", "HfZr3, with N at 1.29 Å beneath it as cut"]}, "method": {"name": "r²SCAN on a slab", "program": "dft", "known_error": "In our r²SCAN tests, work functions were 0.2 eV too low on average and up to 0.7 (37 faces of 16 crystals), and five elements' mean surface energies within 21% of measurement; compounds' are untested."}, "notes": ["The surface stress is rough: in our test on one face of a metal, it went from 0.8 to 1.9 N/m with the mesh and the thickness.", "The slab's two sides differ, so its energy and stress are their means, and any pair of numbers is in the order of the terminations.", "The slab is bare and stoichiometric. A learned potential (PET-OMat) chose its cut and starting positions, from which r²SCAN relaxed it, with its middle held. A reconstruction may have been missed, and no other thickness was tried.", "The values leave out spin–orbit coupling."], "values": {"mean_surface_energy_J_per_m2": 2.07, "work_function_eV": [4.3, 4.31], "mean_tensile_surface_stress_averaged_over_directions_N_per_m": 1.1, "outer_atoms_move_out_from_slab_middle_A": [{"N": -0.37}, {"Hf": -0.07, "Zr": {"least": -0.17, "greatest": -0.02}}]}, "structure": {"cell": {"a": 6.534, "b": 5.662, "c": 5.19}, "sites": [["Hf", "2a", 0, 0.1755, 0], ["Zr", "2a", 0, 0.828, 0.4912], ["Zr", "4b", 0.2498, 0.3462, 0.496], ["N", "2a", 0, 0.4972, 0.2438]], "relaxed_in": "r²SCAN", "starting_structure": "a calculated one from the Alexandria database", "slab": {"atoms": 30, "thickness_A": 15.6, "surface_cell": {"a": 5.66, "b": 6.53, "gamma": 90.0}}}, "ground_state": {"method": "r²SCAN", "program": "dft", "energy_above_hull_meV_per_atom": 17, "magnetic_order": "none"}, "notes_on_the_results": {"notes": ["The cut breaks 16.2 Hf–Zr (3.20 to 3.29 Å), 16.2 Zr–Zr (3.13 to 3.24 Å) and 8.1 Zr–N (2.26 to 2.27 Å) bonds per nm², for the two new faces together.", "Another cut of this face gives 2.09 J/m², as the mean of its two sides."]}, "run_times": {"this_property": ["The learned potential PET-OMat, first guess at the structure, which DFT may not use (10 atoms): 15 s on 4 vCPUs (AMD EPYC).", "The learned potential PET-OMat, screening and relaxations of candidate slabs, 3 runs (at most 112 atoms): from 50 s (1 face) to 3.5 min (14 faces) on 16 vCPUs, summing to 5.2 min.", "r²SCAN relaxation in a fixed cell, 4 runs (cell with vacuum): from 47 s (30 atoms, 42 k-points, 5 steps) to 4.7 min (60 atoms, 24 k-points, 6 steps) on 16 vCPUs (AMD EPYC), summing to 7.8 min.", "r²SCAN single point, 6 runs: from 27 s (10 atoms, 1,100 k-points) to 2.6 min (60 atoms, 45 k-points, cell with vacuum) on 16 vCPUs (AMD EPYC), summing to 7.0 min.", "r²SCAN single point, 2 runs (10 atoms): 57 s (1,170 k-points) and 2.6 min (1,188 k-points) on 4 vCPUs.", "Together these used 5.6 vCPU-hours.", "These runs were for 4 cuts of its faces together."]}}